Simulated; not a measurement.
{"formula": "Nb12IrIn3", "space_group": "Pmmm", "property": "optical response and colour of a metal", "method": {"name": "r²SCAN", "program": "dft", "known_error": "In our tests on 21 metals, its reflectance near 633 nm missed the measured one by 4 percentage points in the median, but by 19 to 28 in copper, TiN and AuAl₂, and in an earlier test by 38 in VN."}, "notes": ["The spectrum is that of independent particles, without local fields or spin–orbit coupling. The free electrons' damping isn't calculated, but taken as 0.1 eV. The transitions between bands are smeared by 0.1 eV, and their lifetimes, which would smooth peaks and dips, are left out.", "A reflectance is a flat surface's at normal incidence, and the colour is that of its mirror reflection in daylight. They and ε are means over polarisations. The film is free-standing and has that mean ε, and the sunlight is AM1.5G. The sphere is far smaller than the wavelength, and a value for a range is a mean over photon energy.", "The lowest plasmon is taken as the first energy at which ε₁ rises through zero with an ε₂ under 2, or under 5 if that zero is sharp. The strongest peak of energy loss can lie far higher. Over 8 eV ε₁ often grazes zero, so the plasmon can be many eV wide, and another zero could have counted. Its energy hasn't been tested against measurement."], "structure": {"cell": {"a": 5.246, "b": 5.255, "c": 10.591}, "sites": [["Nb", "2i", 0.2575, 0, 0], ["Nb", "2j", 0.2435, 0, 0.5], ["Nb", "2r", 0, 0.5, 0.1158], ["Nb", "2r", 0, 0.5, 0.3692], ["Nb", "4v", 0.5, 0.257, 0.2412], ["Ir", "1f", 0.5, 0.5, 0], ["In", "1h", 0.5, 0.5, 0.5], ["In", "2q", 0, 0, 0.25]], "relaxed_in": "r²SCAN", "starting_structure": "a calculated one from the Alexandria database"}, "values": {"unscreened_plasma_energy_of_free_electrons_eV": 2.7, "least_unscreened_plasma_energy_over_polarisations_eV": 2.25, "polarisation_of_plasmon_and_onset": "along a", "lowest_plasmon_eV": 19.47, "interband_onset_eV": null, "reflectance_percent": {"450 nm": 58, "550 nm": 62, "633 nm": 65, "650 nm": 64}, "permittivity_at_633_nm": {"ε1": -6.2, "ε2": 32}, "interband_ε2": {"0.5 eV": 147, "0.75 eV": 68, "1 eV": 48, "1.25 eV": 44, "1.5 eV": 37, "2 eV": 31, "3 eV": 18, "5 eV": 10}, "plasmonic_quality_−ε1/ε2_at_633_nm": 0.19, "colour_CIELAB": {"L*": 83, "a*": 1, "b*": 3, "C*": 4}, "sunlight_absorbed_by_an_opaque_piece_percent": 35, "daylight_through_a_10_nm_film_percent": 16, "width_of_hyperbolic_range_eV": 0.0, "absorption_of_a_small_sphere_in_water_um2_per_um3": {"400 to 700 nm": 12, "700 to 1350 nm": 3.6}, "mean_interband_ε2_from_800_to_2500_nm": 60}, "ground_state": {"method": "r²SCAN", "program": "dft", "energy_above_hull_meV_per_atom": 17, "magnetic_order": "none"}, "notes_on_the_results": {"notes": ["The free electrons' plasma energy is 2.70 eV (3.1 along a, 2.6 along b and 2.2 along c). The plasmon is given for light polarised along a, where the crystal conducts best. That polarisation's ε₁ first rises through zero at 1.18 eV, but with an ε₂ of 42 that is too damped to count as a plasmon. The lowest zero that is sharp, or has little loss, is the plasmon at 19.47 eV.", "For light polarised along a, the ε₂ of the transitions between bands is already over 1 at 0.3 eV, the lowest energy that is looked at, so no onset is given. A clear window, in which it stays under 1 just above the plasmon, is looked for only where the plasmon lies under 5 eV.", "The absorption of a small sphere of it in water has no strong, clear peak between 0.5 and 5 eV, but rises to 53 μm² per μm³ by 5 eV. The sphere's plasmon needs ε₁ near −3.5 and a small ε₂.", "From 1.19 eV to 1.29 eV, ε₁ is negative for one polarisation and positive for another, and that is the widest of several such stretches. But to count as hyperbolic it has to be larger in size than ε₂ in both, and no such range is 0.05 eV wide. Within that stretch it comes nearest at 1.24 eV, where ε is 0.82 + 43i along a, −3.4 + 47i along b and −4.8 + 43i along c."]}, "run_times": {"this_property": ["r²SCAN single point with independent-particle optics (16 atoms, 196 k-points, 98-point k-mesh for the optics, 259 bands, k·p interpolation between the k-points): 3.6 min on 4 vCPUs (AMD EPYC)."]}}